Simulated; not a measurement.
{"formula": "VCrNi6", "space_group": "Pmm2", "property": "Bader charges", "method": {"name": "r²SCAN, with Bader's analysis of the density", "program": "our DFT code", "known_error": "In our tests on over 100 crystals, our DFT code's and VASP's mean charges of an element differed by 0.01 e in the median, and by about 0.3 e at most, in perchlorates, where our DFT code's match a calculation with all the electrons."}, "notes": ["A Bader charge is not an oxidation state: in a salt it's usually smaller, and in an alloy it also counts how the atoms share the space.", "Our own script averages the atoms' charges, and gives any maximum of the density on a bond between two like atoms of a non-metal or metalloid to those atoms.", "Electrons between the atoms, as in an electride, count as an atom's unless the density has a maximum there.", "The remaining notes are on the crystal's structure and ground state.", "r²SCAN puts the magnetic metals Cr, Fe and Co too low in energy beside many of their compounds, so one that has been made can seem unstable, most of all where that element is among its competing phases.", "r²SCAN can give a metal moments that are too large, or that the real one lacks, and can choose the wrong order."], "structure": {"cell": {"a": 4.059, "b": 4.95, "c": 4.333}, "sites": [["V", "1a", 0, 0, 0], ["Cr", "1d", 0.5, 0.5, 0.3151], ["Ni", "1b", 0, 0.5, 0.9897], ["Ni", "1c", 0.5, 0, 0.3268], ["Ni", "2g", 0, 0.2498, 0.4938], ["Ni", "2h", 0.5, 0.2511, 0.8205]], "relaxed_in": "r²SCAN", "starting_structure": "a guess, made by putting other elements into a structure that a learned potential had relaxed, and scaling its cell"}, "values": {"mean_charges_e": {"V": 1.16, "Cr": 0.86, "Ni": -0.34}, "mean_basin_volumes_Å3": {"V": 9.1, "Cr": 9.6, "Ni": 11.4}}, "ground_state": {"method": "r²SCAN", "program": "our DFT code", "energy_above_hull_meV_per_atom": 24, "magnetic_order": "antiferromagnetic"}, "run_times": {"this_property": ["Our DFT code, r²SCAN single point with Bader charges (32 atoms, 288 k-points, spin-polarised): 10 min on 16 vCPUs (AMD EPYC)."]}}